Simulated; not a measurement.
{"formula": "FeH3", "space_group": "Pm-3m", "property": "altermagnetism and spin splitting", "method": {"name": "r²SCAN", "program": "dft", "known_error": "Its classing of a given order agreed with a second analysis for all 137 antiferromagnets in our tests, so it is as sure as the calculated order and structure."}, "notes": ["The remaining notes are on the crystal's structure and ground state.", "r²SCAN can give a metal moments that are too large, or that the real one lacks, and can choose the wrong order."], "caution": "The crystal's structure or ground state is in some doubt; see the notes after the results.", "structure": {"cell": {"a": 2.664}, "sites": [["Fe", "1a", 0, 0, 0], ["H", "3c", 0, 0.5, 0.5]], "relaxed_in": "r²SCAN", "starting_structure": "a calculated one from the Open Quantum Materials Database"}, "values": {"is_altermagnet": false, "largest_spin_moment_within_a_sphere_μB": 2.04}, "ground_state": {"method": "r²SCAN", "program": "dft", "energy_above_hull_meV_per_atom": 391, "magnetic_order": "antiferromagnetic"}, "notes_on_the_results": {"notes": ["In the calculated order, spins are opposed in 2/3 of the Fe–Fe pairs at 2.66 Å and in 2/3 at 3.77 Å. The real crystal's pattern can be another.", "It isn't an altermagnet, since a translation takes one spin's atoms to the other's, which makes the two spins' bands the same at every k-point. None of the orders that were searched is one.", "The remaining notes are on the crystal's structure and ground state.", "In its magnetic order, a distortion strains the crystal by up to 1.6%, which is averaged out in the structure that is given."]}}